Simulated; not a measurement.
{"formula": "HfTiMnCo", "space_group": "F-43m", "property": "orbital make-up of the electronic states", "method": {"name": "r²SCAN, with Löwdin's projections of the states", "program": "our DFT code", "known_error": "In our tests on 61 crystals, our DFT code and VASP agreed within 0.05 eV on a centre and 1 point on a share nine times in ten, but another choice of orbitals often changes a share by 10 to 60% of itself, and typically moves a centre by 0.1 eV, or by 0.3 for an early metal's d and 0.7 for a metal's p."}, "notes": ["Our DFT code projects the states on free atoms' orbitals, made orthogonal by Löwdin's method, and our own script averages over energy, so counts and shares are approximate.", "A shell's centre is the mean energy of the middle 80% of its filled states, over all its element's atoms, and its marks are the means around their 10% and 90% points. Its count includes its share of the bonds, so a formally empty shell has one too.", "Energies are from the Fermi level, and states are counted down to −12 eV, or −17 for Hf 5d and Ti 3d. A shell may have gaps between its marks, so its centre is a mean and needn't be a level. Weight in a distant band can pull a mark far out, and the centre too.", "Densities of states are of both spins, and are converged to about 5%, except beside narrow peaks and in dips. Those at the Fermi level are averaged over about 0.1 eV, so beside a steep edge they take in its tail.", "The rest of the states lies in shells that aren't named, such as most elements' outer s, or in no orbital, as between the atoms. Most metals' empty p shells aren't projected on, so their neighbours' counts and shares take in part of that weight.", "These states are calculated without spin–orbit coupling, which would split Hf 5d.", "The remaining notes are on the crystal's structure and ground state.", "r²SCAN puts the magnetic metals Cr, Fe and Co too low in energy beside many of their compounds, so one that has been made can seem unstable, most of all where that element is among its competing phases.", "r²SCAN can give a metal moments that are too large, or that the real one lacks, and can choose the wrong order."], "structure": {"cell": {"a": 6.112}, "sites": [["Hf", "4a", 0, 0, 0], ["Ti", "4b", 0.5, 0.5, 0.5], ["Mn", "4c", 0.25, 0.25, 0.25], ["Co", "4d", 0.75, 0.75, 0.75]], "relaxed_in": "r²SCAN", "starting_structure": "a calculated one from the Alexandria database"}, "values": {"filled_shells": {"Hf 5d": {"electrons_per_atom": 3.3, "centre_eV": -2.42, "lower_mark_eV": -4.0, "upper_mark_eV": -0.9}, "Ti 3d": {"electrons_per_atom": 2.9, "centre_eV": -1.96, "lower_mark_eV": -3.7, "upper_mark_eV": -0.7}, "Mn 3d": {"electrons_per_atom": 6.1, "centre_eV": -1.31, "lower_mark_eV": -3.0, "upper_mark_eV": -0.6}, "Co 3d": {"electrons_per_atom": 7.8, "centre_eV": -2.31, "lower_mark_eV": -3.5, "upper_mark_eV": -1.0}}, "states_at_the_fermi_level_per_eV_per_atom": 0.33, "mean_states_per_eV_per_atom_in_ranges_from_the_fermi_level": {"−1.5 to 0 eV": 1.43, "−0.3 to 0 eV": 0.25, "0 to 0.3 eV": 0.52, "0 to 1.5 eV": 0.77}, "shares_at_the_fermi_level_percent": {"Mn 3d": 26, "Ti 3d": 22, "Hf 5d": 16, "Co 3d": 14, "the rest": 22}, "states_at_the_fermi_level_per_eV_per_atom_of_its_element": {"Hf 5d": 0.21, "Ti 3d": 0.29, "Mn 3d": 0.34, "Co 3d": 0.19}}, "ground_state": {"method": "r²SCAN", "program": "our DFT code", "energy_above_hull_meV_per_atom": 85, "magnetic_order": "antiferromagnetic"}, "notes_on_the_results": {"notes": ["Within 1.5 eV of the Fermi level the density of states, per eV and atom and averaged over about 0.1 eV, is highest (2.67) at −1.10 eV. It stays above half of that from −1.58 to −0.58 eV, which reaches beyond those 1.5 eV. Within 1.5 eV of the Fermi level it is lowest (0.23) at −0.15 eV."]}, "run_times": {"this_property": ["Our DFT code, r²SCAN single point with density of states (8 atoms, 384 k-points, 2,475-point k-mesh for the density of states, spin-polarised): 1.9 min on 16 vCPUs (Intel Xeon)."]}}